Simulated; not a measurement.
{"film": "amorphous Ga–Zn oxide (Ga:Zn = 1:5)", "defect": "one added H", "method": "Plane-wave PAW DFT in VASP 6.6.1, with the potentials In_d, Ga_d_GW, Zn, O and H, at 450 eV, in a periodic amorphous cell of about 72 metal atoms, made self-consistent at the one k-point (¼, ¼, ¼). Each run begins with a rough one in PBEsol, which in a charged cell gives a BRMIX warning, as it starts from neutral atoms. Every run is a single point at a structure that r²SCAN relaxed in our DFT code, in a cell that a learned potential had quenched. A defect's structure is a minimum from a search about one site. It needn't be the lowest there, nor its charge the stable one. The cell has one defect for about 100 O, and a uniform background cancels any charge. Its O are matched to the perfect film's by the least movement, which also names any vacant site, and a distance from the defect is from the nearest of that site and its H. The O K edge is the absorption of X-rays by one O's 1s electron, in the dipole approximation, as the mean of three polarisations. The cell is made self-consistent, without spin, with a whole 1s electron or half of one taken from that O and from the cell, in the meta-GGA r²SCAN or LAK. With that density held, the empty levels are found at four special k-points. A line's energy is its level, plus the cost in total energy of the whole hole in the same functional, plus one constant for each method, which puts crystalline ZnO's highest peak at 537.6 eV, the median of seven published spectra, which span 1.1 eV. Lines are Gaussians, 1 eV wide at half height, and there are no vibrations or excitations of a second electron. Everything is for 528 to 548 eV. The edge is where the cross-section first reaches 0.25 Mb, the mean energy is weighted by it, and a peak is a maximum that stands out by 3% of the highest. An initial-state shift is the depth of r²SCAN's 1s level with no hole, less the mean in the perfect cell. For that, the levels of the half of the atoms that lie furthest from the defect are aligned with the perfect cell's. The O is the hydroxyl's, or at a vacancy the one within 4 Å whose level the vacancy changes most, up or down. It's compared with the O at the same site of the perfect film. A film's spectrum would be the mean over all its O. The initial-state shifts aren't corrected for the charged defect's periodic images or background. In, Ga and Zn count as bonded to O within 2.65, 2.35 and 2.5 Å, and to H within 2.45, 2.2 and 2.25, and H to O within 1.3.", "film's_making": "The film is modelled by 7 cubic, periodic and stoichiometric cells of 150 atoms, with no surface and no hydrogen of their own. A learned potential cooled each from a melt, at 30 K/ps from 1,900 to 700 K, at no pressure. Most compositions were cooled more slowly, but those like this one then tend to crystallise. 1 more of this film's cells was dropped for beginning to crystallise. r²SCAN relaxed the cells to zero pressure, though a cube keeps a shear stress of about 1 GPa, and aged them: it put a vacancy (neutral, and +2) or a proton at each O, or a hydride beside each metal atom, relaxed, undid that and relaxed again, and kept any form that was over 0.04 eV lower with no O–O or metal–metal bond. A wider search can still find lower ones. A sputtered or ALD film isn't made so, and its structure may differ.", "known_errors": "At three sites in r²SCAN with a whole hole, a 3×3×3 mesh in place of the four k-points changed the cross-section by 1% on average, and moved the edge and peaks by at most 0.1 eV, though a faint peak can come or go. No larger cell was tried, and no second code has repeated a spectrum.", "lab_check": "Six measured peaks of crystalline β-Ga₂O₃, In₂O₃ and Mg(OH)₂ were compared with our nearest ones. On the scale that we had fixed beforehand, from the highest peaks of ZnO and MgO, r²SCAN's with a whole hole were 1.0 eV off on average, or 30% of the peaks' spacing, which misses our bar of 15%. That matched different peaks of MgO, so after seeing the spectra we set the scale here on ZnO alone. On it the miss is 0.5 eV (15%) with a whole hole in either functional, which is no fresh test. Half a hole does as well on the oxides, but gives no separate first peak in the hydroxide. The heights weren't checked, and we found no measured spectrum of a film like these or of a defect.", "series": "O K edges: added H atoms in amorphous Ga–Zn oxide (Ga:Zn = 1:5)", "cell": {"name": "cell 6, site 91", "atoms_with_no_defect": "Ga12 Zn60 O78", "side_Å": 12.24, "film's_density_g/cm³": 5.27}, "charge": "+1", "hydrogen_is": "a hydroxyl", "atoms_within_4_Å_of_the_defect_or_described_below,_by_their_numbers_in_this_cell,_xyz_in_Å": "H 150: 0.00 0.00 0.00; O 91: -0.16 -0.74 -0.64; O 109: -0.01 1.35 1.14; Zn 49: -0.70 0.03 2.38; Zn 41: -1.69 -1.85 -0.22; Zn 44: 1.34 -1.75 -1.29; Zn 65: 1.22 2.52 0.16; O 111: 1.19 -0.67 2.60; Zn 29: -1.76 2.20 0.85; O 78: -2.89 0.70 0.35; O 135: -1.91 -1.49 1.81; Zn 36: 0.48 0.58 -2.94; O 112: -1.32 1.39 -2.59; Zn 37: -2.75 0.45 -1.63; O 92: 2.65 -2.08 0.23; Ga 7: 1.79 -2.24 1.84; O 144: 2.61 1.95 -1.01; Zn 67: 1.98 1.32 2.46; O 115: 1.89 -0.77 -2.82; O 132: -2.52 -1.57 -2.10; O 148: 0.14 3.75 -0.89; Ga 6: -1.19 3.18 -2.04", "about_this_form": ["The film doesn't go back once this defect is undone, so its changes include a lasting rearrangement."], "O": "atom 91", "is": "a hydroxyl's O", "neighbours_(and_how_many_O_each_metal_has)": "Zn at 1.92 Å (4 O), Zn at 1.95 Å (4 O); H at 0.991 Å", "from_the_defect_Å": 0.99, "in_the_perfect_film": "Zn at 1.88 Å (4 O), Zn at 1.90 Å (4 O), Ga at 1.98 Å (5 O)", "moved_from_there_Å": 1.12, "initial-state_shift_in_r²SCAN_eV": 0.4, "of_which_the_change_from_the_perfect_film_eV": 0.95, "absorption_in_the_perfect_film": {"cross-section_in_Mb_at_every_0.5_eV_from_528_eV": {"r²SCAN, whole hole": "0.00 0.00 0.00 0.00 0.01 0.04 0.10 0.20 0.37 0.57 0.72 0.80 0.80 0.70 0.59 0.54 0.57 0.68 0.89 1.02 0.95 0.91 0.91 0.82 0.62 0.48 0.43 0.41 0.39 0.39 0.36 0.34 0.35 0.38 0.38 0.35 0.33 0.32 0.35 0.39 0.35", "r²SCAN, half a hole": "0.00 0.00 0.00 0.01 0.03 0.07 0.14 0.25 0.40 0.55 0.69 0.80 0.81 0.72 0.62 0.59 0.59 0.68 0.91 1.02 1.04 1.14 1.23 1.10 0.83 0.68 0.60 0.54 0.53 0.49 0.44 0.43 0.45 0.47 0.44 0.39 0.36 0.38 0.43 0.41 0.36", "LAK, whole hole": "0.00 0.00 0.00 0.00 0.01 0.05 0.12 0.24 0.40 0.58 0.70 0.76 0.76 0.66 0.57 0.53 0.57 0.66 0.84 0.94 0.88 0.87 0.88 0.79 0.61 0.48 0.44 0.40 0.38 0.39 0.36 0.33 0.34 0.37 0.36 0.33 0.31 0.31 0.34 0.37 0.34"}, "peaks_in_eV_(and_Mb)": {"r²SCAN, whole hole": "533.8 (0.81), 537.5 (1.02), 544.7 (0.38), 547.5 (0.39)", "r²SCAN, half a hole": "533.8 (0.83), 539.0 (1.23), 544.4 (0.47), 547.1 (0.44)", "LAK, whole hole": "533.7 (0.77), 537.4 (0.94), 544.7 (0.37)"}, "edge_eV": {"r²SCAN, whole hole": 531.66, "r²SCAN, half a hole": 531.48, "LAK, whole hole": 531.55}, "mean_energy_eV": {"r²SCAN, whole hole": 538.62, "r²SCAN, half a hole": 538.86, "LAK, whole hole": 538.57}}, "absorption_with_the_defect": {"cross-section_in_Mb_at_every_0.5_eV_from_528_eV": {"r²SCAN, whole hole": "0.00 0.00 0.00 0.00 0.00 0.00 0.00 0.01 0.03 0.07 0.16 0.31 0.48 0.63 0.73 0.71 0.64 0.67 0.83 1.06 1.31 1.50 1.43 1.18 0.87 0.64 0.55 0.48 0.41 0.40 0.43 0.42 0.40 0.40 0.39 0.35 0.33 0.35 0.35 0.36 0.36", "r²SCAN, half a hole": "0.00 0.00 0.00 0.00 0.00 0.00 0.00 0.02 0.05 0.10 0.20 0.32 0.44 0.57 0.64 0.60 0.54 0.55 0.61 0.72 0.94 1.18 1.22 1.34 1.39 1.19 0.97 0.76 0.65 0.68 0.69 0.63 0.57 0.54 0.49 0.45 0.44 0.42 0.41 0.40 0.38", "LAK, whole hole": "0.00 0.00 0.00 0.00 0.00 0.00 0.00 0.01 0.03 0.07 0.14 0.28 0.47 0.64 0.75 0.73 0.66 0.67 0.82 1.04 1.25 1.45 1.42 1.17 0.88 0.64 0.53 0.47 0.40 0.38 0.41 0.41 0.39 0.39 0.39 0.36 0.32 0.34 0.35 0.36 0.36"}, "peaks_in_eV_(and_Mb)": {"r²SCAN, whole hole": "535.1 (0.74), 538.6 (1.51)", "r²SCAN, half a hole": "535.0 (0.64), 539.8 (1.41)", "LAK, whole hole": "535.1 (0.76), 538.7 (1.48)"}, "edge_eV": {"r²SCAN, whole hole": 533.34, "r²SCAN, half a hole": 533.21, "LAK, whole hole": 533.4}, "mean_energy_eV": {"r²SCAN, whole hole": 539.5, "r²SCAN, half a hole": 540.13, "LAK, whole hole": 539.49}}, "change_from_the_perfect_film_eV": {"edge": {"r²SCAN, whole hole": 1.68, "r²SCAN, half a hole": 1.73, "LAK, whole hole": 1.85}, "mean energy": {"r²SCAN, whole hole": 0.88, "r²SCAN, half a hole": 1.27, "LAK, whole hole": 0.92}}, "run_times": ["r²SCAN ground state, with core levels and field gradients, in VASP, 2 runs (150 to 151 atoms): 379 to 452 s each on 16 vCPUs (AMD EPYC, Intel Xeon).", "r²SCAN single point with a core hole, and its absorption at that density, in VASP, 2 runs (150 to 151 atoms): 1,833 to 3,155 s each on 16 vCPUs (AMD EPYC).", "r²SCAN single point with half a core hole, and its absorption at that density, in VASP, 2 runs (150 to 151 atoms): 1,318 to 1,550 s each on 16 vCPUs (AMD EPYC, Intel Xeon).", "LAK single point with a core hole, and its absorption at that density, in VASP, 2 runs (150 to 151 atoms): 1,069 to 1,267 s each on 16 vCPUs (Intel Xeon).", "LAK ground state, with core levels and field gradients, in VASP, 2 runs (150 to 151 atoms): 329 to 452 s each on 16 vCPUs (AMD EPYC, Intel Xeon)."]}